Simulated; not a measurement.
{"formula": "GdRh2Si2", "space_group": "I4/mmm", "property": "relaxed structure and ground state", "method": {"name": "vdW-DF2", "program": "VASP 6.6.1", "in_general": "The crystal is relaxed with density functional theory in VASP, a plane-wave PAW code, using vdW-DF2, a nonlocal van der Waals functional, with spin. DFT starts from a learned potential's guess (PET-MAD or PET-OMat) where that lies near the starting structure, and from the starting structure too where the guess goes far. A few collinear magnetic orders are tried wherever a moment survives, and the relaxation keeps the starting symmetry unless such an order lowers it. All this is at 0 K, for perfectly ordered crystals, without zero-point energy, spin–orbit coupling or a Hubbard U. VASP gives the energies, forces and stresses, and our own optimiser moves the atoms and the cell, with the stress corrected for the finite cutoff."}, "values": {"volume_Å3_per_atom": 17.87, "density_g_per_cm3": 7.79, "formation_energy_eV_per_atom": -0.881, "band_gap_eV": 0.0, "magnetic_order": "antiferromagnetic", "net_spin_moment_μB_per_formula_unit": 0.0, "largest_atomic_spin_moment_μB": 6.98}, "structure": {"cell": {"a": 4.186, "c": 10.199}, "sites": [["Gd", "2a", 0, 0, 0], ["Rh", "4d", 0, 0.5, 0.25], ["Si", "4e", 0, 0, 0.3773]], "relaxed_in": "vdW-DF2", "starting_structure": "a calculated one from the Materials Project", "before_relaxation": {"space_group": "I4/mmm", "cell": {"a": 4.054, "c": 10.013}, "sites": [["Gd", "2a", 0, 0, 0], ["Rh", "4d", 0, 0.5, 0.25], ["Si", "4e", 0, 0, 0.3769]]}}, "notes_on_the_results": {"notes": ["Relaxed GdRh₂Si₂: space group I4/mmm, 5 atoms in the primitive cell, 17.87 Å³ per atom, 7.79 g/cm³", "Neighbours: Gd has 8 Si at 3.21 Å and 8 Rh at 3.30 Å [2 more Si at 3.85 Å]. Rh has 4 Si at 2.46 Å, 4 Rh at 2.96 Å and 4 Gd at 3.30 Å. Si has 4 Rh at 2.46 Å, 1 Si at 2.50 Å and 4 Gd at 3.21 Å [1 more Gd at 3.85 Å].", "Formation energy: −0.881 eV per atom, from hcp Gd (space group P6_3/mmc, antiferromagnetic in vdW-DF2, unlike the real metal), fcc Rh (space group Fm-3m) and Si (space group Fd-3m).", "Magnetism: antiferromagnetic, with no net moment. Spins are parallel out to 4.19 Å, and opposed in all of the Gd–Gd pairs at 5.90 Å and in none at 5.92 Å. The spins form alternating (001) layers, 5.1 Å apart. The moments within atomic spheres, whose radii are about 0.4 of each atom's shortest bond and so grow with it, are Gd ±6.98 μB.", "This is the lowest state found from four collinear starts. On the structure relaxed from parallel spins, rougher runs with fewer k-points give the states these energies in meV per Gd, by the share of Gd–Gd pairs that are opposed: this order (none at 4.19 Å, all at 5.89 Å and none at 5.93 Å), −19.3; all at 4.19 Å, half at 5.89 Å and none at 5.93 Å, −10.0; parallel, 0; half at 4.19 Å, half at 5.89 Å and all at 5.93 Å, +2.3. With each relaxed and with the full k-points, this state lies 17.9 meV per Gd below parallel spins.", "Band gap (vdW-DF2): none, so it is a metal. The density of states at the Fermi level, averaged over about 0.1 eV, is 0.48 per eV per atom."]}, "run_times": {"this_calculation": ["VASP, vdW-DF2 single point, 7 runs (spin-polarised): from 32 s (5 atoms, 75 k-points, light settings) to 5.2 min (10 atoms, 256 k-points) on 16 vCPUs, summing to 15 min.", "The learned potential PET-OMat, finite-difference Hessian to precondition DFT's relaxation, 3 runs: from 9 s to 11 s (both of those: 5 atoms) on 4 vCPUs (AMD EPYC), summing to 29 s.", "VASP, vdW-DF2 relaxation, 3 runs (spin-polarised): from 3.0 min (5 atoms, 200 k-points, 4 steps) to 13 min (10 atoms, 256 k-points, 4 steps) on 16 vCPUs, summing to 22 min.", "VASP, vdW-DF2 single point with band energies (10 atoms, 256 k-points, bands at 85 k-points, spin-polarised): 5.0 min on 16 vCPUs (AMD EPYC).", "Together these used 11 vCPU-hours."]}}